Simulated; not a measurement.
{"formula": "RaCa2Y6O12", "space_group": "P-6", "property": "refractive index and optical absorption", "method": {"name": "r²SCAN by independent particles, moved to HSE06's gap, without excitons, local fields, phonons or spin–orbit coupling", "program": "dft", "known_error": "In our tests on 54 crystals with direct gaps over 1.2 eV, it missed the refractive index measured below the gap by 3% on average, while Abbe numbers were about a quarter too high, and absorption near the edge was often only half the measured."}, "notes": ["The remaining notes are on the crystal's structure and ground state.", "Nearly all the compounds of Ra from which the hull is built are copies of like elements' compounds, so a missing competing phase is likelier than usual.", "The gap in r²SCAN is typically 20 to 30% too narrow, by our tests."], "structure": {"cell": {"a": 10.259, "c": 3.383}, "sites": [["Ra", "1a", 0, 0, 0], ["Ca", "1c", "1/3", "2/3", 0], ["Ca", "1f", "2/3", "1/3", 0.5], ["Y", "3j", 0.0021, 0.35, 0], ["Y", "3k", 0.3494, 0.3481, 0.5], ["O", "3j", 0.1138, 0.802, 0], ["O", "3j", 0.53, 0.3939, 0], ["O", "3k", 0.1313, 0.5267, 0.5], ["O", "3k", 0.2821, 0.1002, 0.5]], "relaxed_in": "r²SCAN", "starting_structure": "a guess, made by putting other elements into another crystal's structure, with its cell estimated from like compounds, by learned potentials and a fit to DFT's volumes"}, "values": {"refractive_index_at_long_wavelengths": 1.93, "electronic_permittivity": 3.73, "refractive_index_at_589_nm": 1.96, "refractive_index_at_589_nm_by_polarisation": {"across c": 1.95, "along c": 1.98}, "birefringence_at_long_wavelengths": 0.031, "birefringence_at_589_nm": 0.033, "abbe_number": 42, "onset_of_direct_absorption_at_1_per_μm_eV": 5.25, "onset_above_band_gap_eV": 0.58, "onset_of_direct_absorption_at_10_per_μm_eV": 6.29, "direct_absorption_at_589_nm_per_μm": 0, "efficiency_of_an_ideal_solar_cell_0.5_μm_thick_by_direct_absorption_percent": 0.0}, "ground_state": {"method": "r²SCAN", "program": "dft", "energy_above_hull_meV_per_atom": 35, "magnetic_order": "none"}, "notes_on_the_results": {"notes": ["Every transition is moved up by 0.89 eV, which makes the least direct gap 4.67 eV, as in HSE06. That is also its band gap.", "The transition across r²SCAN's least direct gap, at Γ, is weak: its Kane energy 2|p|²/m is 0.14 eV, as a mean over polarisations (0.21 across c and 0.00 along c). That is summed over the 2 transitions within about 0.03 eV of the lowest. The first transition at that point whose mean Kane energy is 1 eV or more lies 1.41 eV higher.", "Direct absorption that is under 1 per μm, but can still matter in a thick piece, begins at the least direct gap of 4.67 eV.", "Some polarisation reaches 1 per μm at 5.03 eV, and at 5.27 eV all of them do, a spread of 0.23 eV. By axis, it is first reached at 5.03 eV across c and 5.27 eV along c. In between, the strongest absorption falls back to 0.98 per μm, at 5.22 eV.", "Up to 12 eV, the mean ε₂, smoothed by 0.1 eV, has peaks of 5.3 at 7.5 eV and 5.4 at 9.4 eV.", "The onsets share the error of HSE06's gap. In our tests on crystals other than halides to which it gave 4 to 6 eV, HSE06 missed 14 measured band gaps by 0.4 eV on average, nearly always too narrow, and 28 edges of absorption by as much, either way."]}, "run_times": {"this_property": ["HSE06 single point with band energies (21 atoms, 24 k-points, bands at 2 k-points): 51 s on 32 vCPUs (Intel Xeon).", "r²SCAN single point with independent-particle optics, 2 runs (21 atoms, 72 k-points): 89 s (1 k-point for the optics, 83 empty bands) and 29 min (111 empty bands, k·p interpolation between the k-points) on 4 vCPUs (Intel Xeon).", "Together these used 2.5 vCPU-hours."]}}